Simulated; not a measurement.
{"formula": "TaVRu2Sb2", "space_group": "Pm", "property": "Mössbauer parameters", "of": {"nucleus": "99Ru"}, "method": {"name": "r²SCAN", "program": "dft", "known_error": "In our tests its isomer shifts missed 11 measured ones by 0.06 mm/s on average, of a range of 1.9."}, "notes": ["The parameters are for atoms at rest. Velocities are for the γ ray of 89.4 keV. The coupling is eQVzz, for the excited level's tabulated quadrupole moment Q of +231 mb (Stone, IAEA, INDC(NDS)-0833, 2021). A site's number counts its element's sites in the structure's order.", "The isomer shift is against Ru metal, from the density at the nucleus by a straight line that is fitted to the measured shifts of 11 sites. Four of those are complex ions, which we calculated in salts of our own choice. We haven't compared this nucleus's calculated couplings with measured ones.", "Spin–orbit coupling is left out, which can move the gradients at and beside Ta and Sb. In our tests it moved some heavy elements' by next to nothing, and Bi's in Bi₂Se₃ by over half.", "Where the asymmetry is near 1, the signs and Vzz's axis say little."], "caution": "The crystal's structure or ground state is in some doubt; see the notes after the results.", "structure": {"cell": {"a": 8.6, "b": 4.308, "c": 12.899, "beta": 109.45}, "sites": [["Ta", "1a", 0, 0, 0], ["Ta", "1a", 0.2471, 0, 0.4984], ["Ta", "1a", 0.498, 0, -0.0001], ["Ta", "1b", 0.6239, 0.5, 0.7484], ["V", "1a", 0.7481, 0, 0.4966], ["V", "1b", 0.1213, 0.5, 0.7464], ["V", "1b", 0.3746, 0.5, 0.2498], ["V", "1b", 0.8729, 0.5, 0.2499], ["Ru", "1a", 0.1836, 0, 0.8715], ["Ru", "1a", 0.4387, 0, 0.3736], ["Ru", "1a", 0.6873, 0, 0.8746], ["Ru", "1a", 0.9317, 0, 0.3722], ["Ru", "1b", 0.0644, 0.5, 0.1278], ["Ru", "1b", 0.3071, 0.5, 0.624], ["Ru", "1b", 0.5608, 0.5, 0.1269], ["Ru", "1b", 0.8123, 0.5, 0.6209], ["Sb", "1a", 0.125, 0, 0.251], ["Sb", "1a", 0.3716, 0, 0.7489], ["Sb", "1a", 0.6229, 0, 0.2496], ["Sb", "1a", 0.8736, 0, 0.745], ["Sb", "1b", 0.2477, 0.5, 0.9983], ["Sb", "1b", 0.4996, 0.5, 0.4976], ["Sb", "1b", 0.7507, 0.5, 0.0026], ["Sb", "1b", 0.9947, 0.5, 0.4957]], "relaxed_in": "r²SCAN", "starting_structure": "a calculated one from the Open Quantum Materials Database"}, "values": {"sites": {"Ru1": {"isomer_shift_mm_per_s": -0.18, "quadrupole_coupling_mm_per_s": -0.28, "Vzz_1e21_V_per_m2": -3.63, "asymmetry": 0.75, "Vzz_axis": "along a"}, "Ru2": {"isomer_shift_mm_per_s": -0.19, "quadrupole_coupling_mm_per_s": -0.23, "Vzz_1e21_V_per_m2": -3.01, "asymmetry": 0.01, "Vzz_axis": "along its bonds to Sb and Ta"}, "Ru3": {"isomer_shift_mm_per_s": -0.14, "quadrupole_coupling_mm_per_s": -0.01, "Vzz_1e21_V_per_m2": -0.135, "asymmetry": 0.13, "Vzz_axis": "along its bonds to Sb and Ta"}, "Ru4": {"isomer_shift_mm_per_s": -0.17, "quadrupole_coupling_mm_per_s": -0.24, "Vzz_1e21_V_per_m2": -3.08, "asymmetry": 0.01, "Vzz_axis": "along its bonds to Sb and Ta"}, "Ru5": {"isomer_shift_mm_per_s": -0.18, "quadrupole_coupling_mm_per_s": -0.26, "Vzz_1e21_V_per_m2": -3.33, "asymmetry": 0.9, "Vzz_axis": "along b"}, "Ru6": {"isomer_shift_mm_per_s": -0.15, "quadrupole_coupling_mm_per_s": 0.27, "Vzz_1e21_V_per_m2": 3.54, "asymmetry": 0.03, "Vzz_axis": "along its bonds to Sb and V"}, "Ru7": {"isomer_shift_mm_per_s": -0.16, "quadrupole_coupling_mm_per_s": -0.26, "Vzz_1e21_V_per_m2": -3.41, "asymmetry": 0.84, "Vzz_axis": "along b"}, "Ru8": {"isomer_shift_mm_per_s": -0.19, "quadrupole_coupling_mm_per_s": -0.24, "Vzz_1e21_V_per_m2": -3.06, "asymmetry": 0.05, "Vzz_axis": "along its bonds to Sb and Ta"}}, "mean_isomer_shift_mm_per_s": -0.17}, "ground_state": {"method": "r²SCAN", "program": "dft", "energy_above_hull_meV_per_atom": 14, "magnetic_order": "none"}, "notes_on_the_results": {"notes": ["By Löwdin's projections, Ru1's d orbitals hold 7.58 electrons, and dxy + dx²−y² − (dxz + dyz)/2 − dz² is −0.02, with z along the axis of Vzz; Ru6's d orbitals hold 7.56 electrons, and dxy + dx²−y² − (dxz + dyz)/2 − dz² is +0.02, with z along the axis of Vzz; Ru7's d orbitals hold 7.57 electrons, and dxy + dx²−y² − (dxz + dyz)/2 − dz² is −0.02, with z along the axis of Vzz. These counts move charge from anions to cations, so they compare only between sites with like neighbours, and to about 0.03 electron. A positive imbalance makes Vzz more positive, but uneven p orbitals, which aren't counted, often outweigh it.", "The remaining notes are on the crystal's structure and ground state.", "In r²SCAN, a gap as narrow as this crystal's is often half the real one, or less."]}, "run_times": {"this_property": ["r²SCAN single point with electric field gradients (24 atoms, 100 k-points): 54 s on 16 vCPUs (AMD EPYC).", "r²SCAN single point (24 atoms, 100 k-points): 70 s on 16 vCPUs (AMD EPYC).", "Together these used 33 vCPU-minutes."]}}